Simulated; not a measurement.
{"formula": "RbK2CuF8", "space_group": "P2/m", "property": "magnetocrystalline anisotropy and orbital moments", "method": {"name": "r²SCAN with spin–orbit coupling, by second variation with a local stand-in for r²SCAN's exchange–correlation kernel in the spins' response", "program": "dft", "known_error": "Our tests hardly cover such a crystal, and so don't give its error."}, "notes": ["Orbital moments are means over a site's atoms, within atomic spheres, in second variation, and positive where parallel to the atom's spin.", "The finest k-mesh has 384 points, with 206 empty bands and a smearing of 0.05 eV.", "The anisotropy is for 0 K, and includes the dipolar energy. We haven't tested the orbital moments against measurements.", "An element's sites are numbered as they come in the structure.", "The remaining notes are on the crystal's structure and ground state.", "r²SCAN can choose the wrong magnetic order, or give one to a crystal that really has none."], "caution": "Some of these results are doubtful; see the notes after them.", "structure": {"cell": {"a": 4.782, "b": 5.432, "c": 7.619, "beta": 106.23}, "sites": [["Rb", "1a", 0, 0, 0], ["K", "2n", 0.3873, 0.5, 0.7032], ["Cu", "1c", 0, 0, 0.5], ["F", "2m", 0.3248, 0, 0.718], ["F", "2n", 0.2003, 0.5, 0.9943], ["F", "4o", 0.1597, 0.2337, 0.3956]], "relaxed_in": "r²SCAN", "starting_structure": "a calculated one from the Alexandria database"}, "values": {"anisotropy_constant_MJ_per_m3": 0.074, "anisotropy_energy_meV_per_magnetic_atom": 0.088, "easy_axis": "[1 0 0.63]", "hard_axis": "[0.52 1 −0.32]", "direction_is_clear_of_the_known_error": null, "orbital_moments_μB": {"spins along [1 0 0.63]": {"Cu": 0.008, "F2": 0.003}, "spins along [−0.98 1 0.61]": {"Cu": 0.036, "F2": 0.002}}}, "ground_state": {"method": "r²SCAN", "program": "dft", "energy_above_hull_meV_per_atom": 24, "magnetic_order": "antiferromagnetic"}, "notes_on_the_results": {"notes": ["In the calculated order, spins are opposed in all of the Cu–Cu pairs at 4.78 Å and in all at 5.43 Å. The real crystal's pattern can be another.", "These values may be far off, even in sign, since it is an insulator whose Cu has 4 of one spin's d orbitals, and 3 of the other's, over 80% full.", "Spin–orbit coupling is added to the collinear state by second variation. In r²SCAN the spin moments within atomic spheres are Cu ±0.51, F2 ±0.47, F1 ±0.21 μB. The magnetic atoms are taken to be those of Cu. Without spin–orbit coupling, and on a rough k-mesh, the gap is about 0.5 eV.", "The easiest direction comes out as [1 0 0.63]. Spins along [−0.98 1 0.61] cost 0.088 meV per magnetic atom more, and along [0.52 1 −0.32], the hardest, 0.108. The barrier between the first two is K = 0.074 MJ/m³. In our tests on insulators semilocal functionals have missed by as much as this K, so which direction is easiest is in some doubt.", "In meV per magnetic atom, the energy along [−0.98 1 0.61] less that along [1 0 0.63] is made of +0.084 from spin–orbit coupling in second variation and +0.004 from the dipolar fields of every atom's moment, an anion's too (without a sample's shape). Half the change in each element's spin–orbit energy is Rb +0.000, K +0.000, Cu +0.083, F +0.005. That splits what two elements cause together equally between them, and would add up to the first part if second order were exact.", "The remaining notes are on the crystal's structure and ground state.", "The crystal's relaxation began in space group P-1 with 12 atoms in the primitive cell, and ended within 0.03 Å of the higher symmetry of space group P2/m.", "Without a U, the gap in r²SCAN of a compound with moments on an open d shell can be several times too narrow."]}, "run_times": {"this_property": ["r²SCAN single point with force-theorem magnetic anisotropy, 2 runs (24 atoms, 48 k-points, spin-polarised): 82 s and 11 min (384-point k-mesh for the non-self-consistent bands) on 16 vCPUs (Intel Xeon).", "pymatgen, Ewald sums of magnetic dipoles: 1 s on 4 vCPUs (Intel Xeon).", "Together these used 3.3 vCPU-hours."]}}